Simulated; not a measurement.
{"material": "Pnma NiSi(011) on I4/mcm Ta₂Si(101)", "family": "joints between two conductors", "design": {"substrate": "Ta2Si", "film": "NiSi", "fit": 1}, "method": "One abrupt interface between two stoichiometric slabs in vacuum, at 0 K, with the film strained to the substrate. Indices are on the axes of each space group's standard setting. Each crystal was relaxed beforehand in r²SCAN+rVV10 in VASP. The learned potential PET-MAD ranked its faces and endings, and with D3 chose the arrangement, and but for magnetic metals and some other magnets set the film's thinning and inner displacements and each slab's far face, which DFT holds as they are. r²SCAN+rVV10 in our DFT code (PAW, 480 eV, dipole correction) relaxed up to 6 Å on each side of the interface, and the same atoms of each slab alone, for up to three pairs of endings. The values are those of the pair with the highest work of separation less the cost of its two cuts, which is the potential's less what the bare slabs gain in DFT.", "check_against_measurements": {"summary": "The works were compared with published values for 30 pairs. The 6 pairs of solid elements, whose values rest on estimated surface energies, were 0.27 J/m² off (root mean square), but the 24 of a metal on a carbide, nitride or boride, mostly measured as liquid drops and then raised by 28% (the median by which the solid metals' calculated surface energies exceed their liquids' measured surface tensions), were 1.3 J/m² too high on average, and their differences hardly beat predicting none (1.15 against 1.26 J/m²). The work functions of 41 faces, nearly all of elements, were 0.31 eV off, and 0.11 eV too low on average. Works between other compounds, and the distance, are unchecked. About a fifth of the library was added after this comparison: most of its magnets, ordered alloys and semimetals, every crystal of over 24 atoms, and those with Pr, Nd or a noble gas.", "properties": {"work of separation": {"bar": "missed, with an error in a change of 1.18 J/m², against a bar of 0.45 and 1.44 for predicting no change", "least_change_taken_as_resolved": "1.45 J/m²"}, "contact potential": {"bar": "missed, with an error in a change of 0.41 eV, against a bar of 0.30 and 0.82 for predicting no change", "least_change_taken_as_resolved": "0.45 eV"}}}, "warnings": ["Nothing tests how far the two crystals would react in time, or whether this interface could be grown. Other faces, endings or oxygen contents can give very different values."], "caution": "Some of these results are doubtful; see the notes after them.", "substrate": {"formula": "Ta2Si", "space_group": "I4/mcm", "lattice_lengths_A": [6.152, 6.152, 5.042], "face": "(101)", "cells_in_the_ending": 1, "outer_planes_before_relaxing": "Ta, Si at 0.3 Å, Ta at 0.7 Å, Ta at 1.9 Å", "on_the_relaxed_bare_face": "each element's outermost atom lies at a depth of 0.0 Å for Si and 0.1 Å for Ta", "bare_work_function_eV": 4.08}, "film": {"formula": "NiSi", "space_group": "Pnma", "lattice_lengths_A": [5.109, 3.329, 5.567], "face": "(011)", "cells_in_the_ending": 1, "outer_planes_before_relaxing": "Si₂, Ni₂ at 0.8 Å, Ni₂ at 1.1 Å, Si₂ at 1.9 Å", "on_the_relaxed_bare_face": "each element's outermost atom lies at a depth of 0.0 Å for Si and 0.8 Å for Ni", "note": "The lattice lengths are the unstrained crystal's, and the bare levels the strained film's.", "bare_work_function_eV": 4.79}, "fit": "3 cells of NiSi(011) on 4 of Ta₂Si(101), with [100] along [1-1-1], in 97.9 Å² and 192 atoms; the film is strained by +0.1% and −1.6% in the plane and +1.0% along its normal", "values": {"work_of_separation_J_per_m2": 3.7, "shortest_distance_across_A": 2.28, "contact_potential_eV": 0.71}, "standard_errors": {}, "definitions": {"work_of_separation_J_per_m2": "The energy to part the interface into two relaxed slabs, with the film still strained.", "shortest_distance_across_A": "The shortest distance between an atom of the substrate and one of the film.", "contact_potential_eV": "The film's work function less the substrate's, on the bare faces that join."}, "search": ["the learned potential PET-MAD, with D3's dispersion, relaxed 32 placings, and has a work of separation of 4.03 J/m² for this one", "Ta₂Si ends, before relaxing and in one cell of its face, in Ta, Si at 0.3 Å, Ta at 0.7 Å, Ta at 1.9 Å", "NiSi ends, before relaxing and in one cell of its face, in Si₂, Ni₂ at 0.8 Å, Ni₂ at 1.1 Å, Si₂ at 1.9 Å"], "other_endings": [], "bonding": "shortest distance across 2.28 Å (Si–Si, the film's atom first); contacts within 1.17 times their covalent radii and 0.7 Å of both atoms' shortest: Si–Si 4.1 per nm² at 2.28–2.53 Å, Ni–Si 5.1 per nm² at 2.44–2.57 Å, Si–Ta 21.5 per nm² at 2.49–3.21 Å, Ni–Ta 19.4 per nm² at 2.52–3.31 Å", "structure": {"cell_A": [[5.028, 0.0, 0.0], [0.028, 19.467, 0.0], [0.0, 0.0, 38.4]], "symbols": "Ta Si Ta Ta Si Ta Ta Si Ta Ta Si Ta Ta Si Ta Ta Si Ta Ta Si Ta Ta Si Ta Ta Si Ta Ta Si Ta Ta Si Ta Ta Si Ta Ta Si Ta Ta Si Ta Ta Si Ta Ta Si Ta Ta Si Ta Ta Si Ta Ta Si Ta Ta Si Ta Ta Si Ta Ta Si Ta Ta Si Ta Ta Si Ta Si Si Ni Ni Ni Ni Si Si Si Si Ni Ni Ni Ni Si Si Si Si Ni Ni Ni Ni Si Si Si Si Ni Ni Ni Ni Si Si Si Si Ni Ni Ni Ni Si Si Si Si Ni Ni Ni Ni Si Si Si Si Ni Ni Ni Ni Si Si Si Si Ni Ni Ni Ni Si Si Si Si Ni Ni Ni Ni Si Si Si Si Ni Ni Ni Ni Si Si Si Si Ni Ni Ni Ni Si Si Si Si Ni Ni Ni Ni Si Si Si Si Ni Ni Ni Ni Si Si Si Si Ni Ni Ni Ni Si Si Si Si Ni Ni Ni Ni Si Si", "substrate_atoms": 72, "positions_from_the_learned_potential_A": [[4.24, 4.57, 6.95], [0.52, 0.44, 6.87], [1.89, 2.67, 7.51], [4.34, 2.1, 8.65], [0.67, 4.37, 9.03], [1.89, 0.18, 9.34], [1.89, 2.68, 10.59], [4.41, 3.39, 10.94], [4.47, 0.78, 11.31], [1.86, 0.17, 12.55], [3.17, 2.4, 12.88], [0.66, 3.14, 13.26], [4.48, 0.77, 14.54], [1.94, 1.46, 14.88], [3.23, 3.76, 15.05], [0.62, 3.08, 16.52], [0.77, 0.44, 17.05], [3.29, 1.06, 17.11], [0.48, 9.44, 6.95], [1.79, 5.3, 6.87], [3.16, 7.54, 7.51], [0.57, 6.97, 8.65], [1.93, 9.23, 9.03], [3.15, 5.05, 9.34], [3.16, 7.54, 10.59], [0.65, 8.26, 10.94], [0.7, 5.65, 11.31], [3.11, 5.04, 12.53], [4.42, 7.29, 12.89], [1.91, 7.99, 13.25], [0.66, 5.63, 14.49], [3.17, 6.34, 14.87], [4.49, 8.6, 15.16], [1.85, 7.99, 16.46], [1.85, 5.41, 16.8], [4.41, 5.84, 17.22], [1.74, 14.3, 6.95], [3.05, 10.17, 6.87], [4.42, 12.4, 7.51], [1.84, 11.83, 8.65], [3.19, 14.1, 9.03], [4.42, 9.91, 9.34], [4.42, 12.41, 10.59], [1.91, 13.13, 10.94], [1.97, 10.52, 11.31], [4.38, 9.9, 12.53], [0.65, 12.17, 12.86], [3.17, 12.88, 13.23], [1.9, 10.51, 14.44], [4.44, 11.21, 14.81], [0.78, 13.46, 15.12], [3.18, 12.9, 16.38], [3.14, 10.22, 16.63], [0.67, 11.07, 17.12], [3.0, 19.17, 6.95], [4.31, 15.04, 6.87], [0.66, 17.27, 7.51], [3.1, 16.7, 8.65], [4.46, 18.97, 9.03], [0.65, 14.78, 9.34], [0.66, 17.28, 10.59], [3.18, 17.99, 10.94], [3.23, 15.38, 11.31], [0.64, 14.78, 12.52], [1.96, 17.05, 12.89], [4.47, 17.77, 13.24], [3.26, 15.39, 14.44], [0.75, 16.08, 14.77], [2.06, 18.34, 15.22], [4.55, 17.72, 16.36], [4.6, 15.12, 16.68], [2.05, 15.68, 17.02], [1.18, 17.89, 31.53], [0.34, 1.67, 31.52], [2.03, 15.94, 30.78], [4.53, 19.18, 30.79], [1.93, 0.34, 30.54], [4.61, 16.57, 30.54], [2.94, 17.88, 29.82], [3.6, 1.65, 29.82], [1.1, 16.34, 28.78], [0.41, 0.12, 28.78], [2.06, 1.44, 28.02], [4.48, 17.66, 28.02], [1.99, 18.22, 27.69], [4.55, 2.0, 27.69], [2.93, 16.3, 26.89], [3.61, 0.07, 26.89], [1.1, 1.67, 25.95], [0.41, 17.89, 25.95], [2.07, 19.21, 25.16], [4.47, 2.98, 25.16], [1.98, 16.52, 24.81], [4.56, 0.3, 24.81], [2.91, 1.61, 24.02], [3.63, 17.83, 24.02], [1.17, 19.42, 23.07], [0.43, 16.23, 23.07], [2.08, 17.51, 22.16], [4.49, 1.27, 22.34], [1.93, 1.82, 21.9], [4.6, 18.11, 21.97], [3.04, 19.42, 21.08], [3.7, 16.2, 21.11], [1.0, 17.86, 20.11], [0.26, 1.41, 20.18], [1.99, 2.89, 19.43], [4.46, 19.05, 19.02], [1.93, 0.3, 19.2], [4.56, 16.43, 18.85], [2.64, 17.96, 18.06], [3.1, 3.52, 17.51], [1.17, 11.4, 31.53], [0.35, 14.65, 31.52], [2.02, 9.45, 30.78], [4.52, 12.69, 30.79], [1.95, 13.32, 30.54], [4.6, 10.08, 30.54], [2.93, 11.39, 29.82], [3.62, 14.63, 29.82], [1.09, 9.85, 28.78], [0.43, 13.1, 28.78], [2.08, 14.42, 28.02], [4.48, 11.17, 28.02], [1.98, 11.73, 27.69], [4.57, 14.98, 27.69], [2.92, 9.81, 26.89], [3.62, 13.05, 26.89], [1.12, 14.65, 25.95], [0.41, 11.4, 25.95], [2.06, 12.72, 25.16], [4.49, 15.96, 25.16], [1.97, 10.03, 24.81], [4.58, 13.28, 24.81], [2.93, 14.59, 24.02], [3.62, 11.34, 24.02], [1.1, 12.98, 23.08], [0.31, 9.73, 23.09], [2.03, 11.05, 22.33], [4.5, 14.3, 22.28], [2.0, 14.88, 21.97], [4.57, 11.57, 21.94], [2.9, 12.92, 21.21], [3.43, 9.67, 21.12], [1.23, 11.25, 20.21], [0.45, 14.64, 20.22], [2.07, 15.97, 19.53], [4.57, 12.63, 19.6], [1.88, 13.24, 19.11], [4.66, 10.03, 19.33], [3.07, 11.46, 18.55], [3.63, 14.4, 18.66], [1.16, 4.91, 31.53], [0.35, 8.16, 31.52], [2.02, 2.96, 30.78], [4.51, 6.21, 30.79], [1.94, 6.83, 30.54], [4.59, 3.59, 30.54], [2.92, 4.9, 29.82], [3.61, 8.14, 29.82], [1.08, 3.36, 28.78], [0.42, 6.61, 28.78], [2.07, 7.93, 28.02], [4.47, 4.68, 28.02], [1.97, 5.24, 27.69], [4.56, 8.49, 27.69], [2.91, 3.32, 26.89], [3.62, 6.56, 26.89], [1.11, 8.16, 25.95], [0.4, 4.92, 25.95], [2.05, 6.23, 25.16], [4.48, 9.47, 25.16], [1.96, 3.54, 24.81], [4.57, 6.79, 24.81], [2.92, 8.1, 24.02], [3.61, 4.85, 24.02], [1.04, 6.43, 23.06], [0.4, 3.26, 23.03], [2.0, 4.56, 22.08], [4.45, 7.79, 22.15], [1.9, 8.46, 22.16], [4.48, 5.13, 21.87], [2.75, 6.62, 21.2], [3.64, 3.05, 21.18], [0.8, 4.89, 19.94], [0.82, 8.3, 20.23], [2.19, 9.41, 18.8], [4.45, 6.7, 19.68], [1.91, 6.71, 18.89], [4.59, 3.21, 19.06], [3.17, 4.89, 19.55], [4.32, 8.37, 17.85]], "relaxed_positions_A": [[4.24, 4.57, 6.95], [0.52, 0.44, 6.87], [1.89, 2.67, 7.51], [4.34, 2.1, 8.65], [0.67, 4.37, 9.03], [1.89, 0.18, 9.34], [1.89, 2.68, 10.59], [4.41, 3.39, 10.94], [4.47, 0.78, 11.31], [1.9, 0.16, 12.59], [3.17, 2.39, 12.89], [0.66, 3.1, 13.23], [4.45, 0.77, 14.58], [1.91, 1.45, 14.91], [3.21, 3.74, 15.08], [0.63, 3.05, 16.57], [0.74, 0.42, 17.13], [3.26, 0.99, 17.13], [0.48, 9.44, 6.95], [1.79, 5.3, 6.87], [3.16, 7.54, 7.51], [0.57, 6.97, 8.65], [1.93, 9.23, 9.03], [3.15, 5.05, 9.34], [3.16, 7.54, 10.59], [0.65, 8.26, 10.94], [0.7, 5.65, 11.31], [3.15, 5.03, 12.58], [4.42, 7.29, 12.92], [1.91, 7.97, 13.24], [0.62, 5.64, 14.54], [3.12, 6.33, 14.92], [4.42, 8.58, 15.22], [1.81, 7.99, 16.52], [1.83, 5.37, 16.87], [4.38, 5.84, 17.26], [1.74, 14.3, 6.95], [3.05, 10.17, 6.87], [4.42, 12.4, 7.51], [1.84, 11.83, 8.65], [3.19, 14.1, 9.03], [4.42, 9.91, 9.34], [4.42, 12.41, 10.59], [1.91, 13.13, 10.94], [1.97, 10.52, 11.31], [4.42, 9.89, 12.57], [0.65, 12.17, 12.87], [3.17, 12.87, 13.2], [1.86, 10.53, 14.48], [4.38, 11.21, 14.83], [0.71, 13.45, 15.14], [3.1, 12.89, 16.39], [3.08, 10.21, 16.67], [0.61, 10.96, 17.14], [3.0, 19.17, 6.95], [4.31, 15.04, 6.87], [0.66, 17.27, 7.51], [3.1, 16.7, 8.65], [4.46, 18.97, 9.03], [0.65, 14.78, 9.34], [0.66, 17.28, 10.59], [3.18, 17.99, 10.94], [3.23, 15.38, 11.31], [0.67, 14.78, 12.56], [1.96, 17.05, 12.92], [4.47, 17.74, 13.23], [3.22, 15.39, 14.52], [0.72, 16.08, 14.82], [2.02, 18.33, 15.26], [4.51, 17.71, 16.42], [4.57, 15.1, 16.74], [2.02, 15.67, 17.09], [1.18, 17.91, 31.66], [0.34, 1.68, 31.66], [2.03, 15.96, 30.92], [4.53, 19.2, 30.92], [1.93, 0.36, 30.67], [4.61, 16.58, 30.67], [2.94, 17.89, 29.96], [3.6, 1.67, 29.96], [1.1, 16.36, 28.92], [0.41, 0.14, 28.92], [2.06, 1.45, 28.15], [4.48, 17.68, 28.15], [1.99, 18.24, 27.82], [4.55, 2.01, 27.82], [2.93, 16.31, 27.03], [3.61, 0.09, 27.03], [1.1, 1.68, 26.09], [0.42, 17.91, 26.09], [2.07, 19.22, 25.29], [4.47, 3.0, 25.29], [1.98, 16.54, 24.95], [4.56, 0.31, 24.95], [2.91, 1.63, 24.15], [3.63, 17.85, 24.15], [1.17, 19.43, 23.17], [0.42, 16.21, 23.18], [2.07, 17.51, 22.27], [4.48, 1.27, 22.44], [1.94, 1.83, 22.02], [4.59, 18.09, 22.07], [3.04, 19.42, 21.16], [3.7, 16.2, 21.19], [1.0, 17.83, 20.18], [0.28, 1.42, 20.27], [2.02, 2.88, 19.53], [4.44, 19.05, 19.16], [1.93, 0.29, 19.26], [4.53, 16.38, 18.92], [2.64, 17.93, 18.16], [3.11, 3.45, 17.55], [1.17, 11.42, 31.66], [0.35, 14.66, 31.66], [2.02, 9.47, 30.92], [4.52, 12.71, 30.92], [1.95, 13.34, 30.67], [4.6, 10.09, 30.67], [2.93, 11.4, 29.96], [3.62, 14.64, 29.96], [1.09, 9.87, 28.92], [0.43, 13.11, 28.92], [2.08, 14.43, 28.15], [4.48, 11.19, 28.15], [1.98, 11.75, 27.82], [4.57, 14.99, 27.82], [2.92, 9.82, 27.03], [3.63, 13.06, 27.03], [1.12, 14.66, 26.09], [0.41, 11.42, 26.09], [2.06, 12.73, 25.29], [4.49, 15.97, 25.29], [1.97, 10.05, 24.95], [4.58, 13.29, 24.95], [2.93, 14.6, 24.15], [3.62, 11.36, 24.15], [1.1, 12.97, 23.19], [0.33, 9.69, 23.19], [2.04, 11.03, 22.43], [4.5, 14.29, 22.36], [2.0, 14.87, 22.08], [4.57, 11.55, 22.07], [2.9, 12.9, 21.32], [3.45, 9.66, 21.2], [1.26, 11.21, 20.27], [0.45, 14.63, 20.29], [2.08, 15.94, 19.6], [4.57, 12.61, 19.77], [1.89, 13.19, 19.22], [4.66, 10.03, 19.41], [3.13, 11.47, 18.56], [3.64, 14.32, 18.7], [1.16, 4.93, 31.66], [0.35, 8.17, 31.66], [2.02, 2.98, 30.92], [4.51, 6.22, 30.92], [1.94, 6.85, 30.67], [4.59, 3.6, 30.67], [2.92, 4.91, 29.96], [3.61, 8.16, 29.96], [1.08, 3.38, 28.92], [0.42, 6.62, 28.92], [2.07, 7.94, 28.15], [4.47, 4.7, 28.15], [1.97, 5.26, 27.82], [4.56, 8.5, 27.82], [2.91, 3.33, 27.03], [3.62, 6.58, 27.03], [1.11, 8.17, 26.09], [0.4, 4.93, 26.09], [2.05, 6.24, 25.29], [4.48, 9.48, 25.29], [1.96, 3.56, 24.95], [4.57, 6.8, 24.95], [2.92, 8.12, 24.15], [3.61, 4.87, 24.15], [1.07, 6.45, 23.2], [0.41, 3.24, 23.16], [2.01, 4.56, 22.27], [4.49, 7.77, 22.23], [1.94, 8.4, 22.24], [4.51, 5.12, 22.03], [2.79, 6.56, 21.28], [3.64, 3.08, 21.27], [0.85, 4.82, 20.13], [0.82, 8.3, 20.3], [2.17, 9.44, 18.86], [4.53, 6.58, 19.77], [1.94, 6.74, 18.93], [4.6, 3.22, 19.14], [3.14, 4.9, 19.46], [4.19, 8.34, 17.96]], "largest_force_eV_per_A": 0.053}, "notes_on_the_results": {"warnings": ["The joined cell has rearranged, moving an atom of Si in NiSi by 2.2 Å, and another search could end elsewhere.", "The crystals have begun to react or mix, and the values include that. These atoms have lost at least half of their shortest bonds to their own crystal, and are bonded to the other: 1 Si of NiSi (from Ni to Si)."]}, "run_times": ["structure search with the learned potential PET-MAD and D3 (192 atoms): 472 s on 16 vCPUs (AMD EPYC).", "r²SCAN+rVV10 relaxation of a slab in our DFT code, 3 runs (72 to 192 atoms): 119 to 818 s each on 16 vCPUs (AMD EPYC).", "r²SCAN+rVV10 single point of a slab in our DFT code, 3 runs (72 to 192 atoms): 75 to 409 s each on 16 vCPUs (AMD EPYC, Intel Xeon)."]}